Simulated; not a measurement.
{"formula": "DyPdBi", "space_group": "F-43m", "property": "point defect", "of": {"defect": "Pd vacancy"}, "method": {"name": "HSE06 supercell at one k-point, with the atoms held where r²SCAN left them after a search in PBEsol, and corrected for its size", "program": "VASP 6.6.1, with our DFT code for the band gap and the permittivities, and pydefect 0.10.1 for the correction", "known_error": "This sort of defect wasn't checked systematically, but donors' levels deeper than 0.1 eV were 0.3 eV from measured ones on average, and anion vacancies' 0.5 eV; those tests had no host whose gap r²SCAN closes."}, "notes": ["The remaining notes are on the crystal's structure and ground state.", "Dy is calculated as trivalent, with its 4f electrons held in the core, so their moment and levels are left out. Its PAW file is pslibrary's, regenerated with an added f projector that was set by agreement with VASP.", "Without spin–orbit coupling, the gap in r²SCAN of a compound of Pb, Bi or Po can be far wider than the real one, as it is in PbTe and Bi₂Te₃.", "The ground state's values with spin–orbit coupling are our DFT code's without it, plus the changes that VASP finds in r²SCAN, since our DFT code can't add it with our PAW files that hold 4f electrons in the core."], "caution": "Some of these results are doubtful; see the notes after them.", "values": {"host_band_gap_eV": 0.24, "stable_charges": [0], "transition_levels": []}, "structure": {"cell": {"a": 6.668}, "sites": [["Dy", "4a", 0, 0, 0], ["Pd", "4c", 0.25, 0.25, 0.25], ["Bi", "4b", 0.5, 0.5, 0.5]], "relaxed_in": "r²SCAN", "starting_structure": "a calculated one from the Materials Project"}, "ground_state": {"method": "r²SCAN", "program": "our DFT code", "energy_above_hull_meV_per_atom": 0, "magnetic_order_without_4f_moments": "none"}, "notes_on_the_results": {"notes": ["Charges from +2 to −2 were calculated, in a supercell of 48 atoms whose images lie 11.5 Å apart. There, at one mean-value k-point, away from Γ, VASP relaxed ten defect structures with PBEsol, and then, with r²SCAN, the best at each charge that the defect held. A relaxation stops, often at its first step in the second functional, once it is predicted to gain under 4 meV more in the first or 8 meV in the second, and that gain is counted. One that runs out of steps may have up to 50 meV left. The size correction (after Kumagai and Oba) uses a static permittivity of 20, from our DFT code's perturbation theory with r²SCAN. That functional gives this crystal a direct gap of only 0.09 eV, so the permittivity is a rough one, from a coarse k-mesh that avoids the points of high symmetry.", "VASP then ran HSE06 on one of the defect's structures and on the perfect cell, with the atoms held. Those are the states that were stable in r²SCAN or might become so, and the hybrid hasn't tested any other charge. The valence-band top is the perfect cell's highest level, moved by r²SCAN's step from its k-point to the true top, and the gap of 0.2 eV is HSE06's by our DFT code. Spin–orbit coupling is left out, and may narrow that gap by up to about 1 eV. The 4f electrons of Dy are held in the core, so any band edge, level or trapping that they would bring is left out.", "The defect is neutral at every Fermi level, with no level found in the gap. No positive state was found to be stable in the gap. No negative state was found to be stable in the gap.", "Counting from the valence-band top, the study from r²SCAN's energies, in the same gap, has no level in the gap.", "At a charge of 0, its 4 nearest Dy (at first 2.89 Å away) move about 0.1 Å inwards, and its 4 nearest Bi (at first 2.89 Å away) move by under 0.05 Å on average."]}, "run_times": {"this_property": ["Our DFT code, r²SCAN single point, 2 runs (3 atoms): 4 s (5×5×5 k-mesh) and 13 s (14×14×14 k-mesh) on 4 vCPUs (AMD EPYC).", "Our DFT code, HSE06 single point (3 atoms, 6×6×6 k-mesh): 9 s on 16 vCPUs (AMD EPYC).", "Our DFT code, HSE06 single point with band energies, 3 runs (3 atoms, 6×6×6 k-mesh, bands at 2 k-points): 20 to 24 s each on 16 vCPUs (AMD EPYC), summing to 65 s.", "Our DFT code, r²SCAN single point with band energies (3 atoms, 6×6×6 k-mesh, bands at 4 k-points): 4 s on 4 vCPUs (AMD EPYC).", "Our DFT code, r²SCAN DFPT permittivity and Born charges with their ground state (3 atoms, 5×5×5 k-mesh): 43 s on 4 vCPUs (AMD EPYC).", "Our DFT code, r²SCAN DFPT Γ-point phonons with their ground state (3 atoms, 5×5×5 k-mesh): 58 s on 4 vCPUs (AMD EPYC).", "pydefect, finite-size charge corrections, 8 runs: 2 to 6 s each on 4 vCPUs (AMD EPYC), summing to 34 s.", "Its runs, timed or not, include those on the perfect crystal, and the semilocal search for the defect's structures."]}}